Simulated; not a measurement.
{"series": "Core levels of the products of the adsorption of the methylchlorosilanes on bare RuAl(110)", "what_changes": "the number of Cl", "about": "These values are gathered from the members' own records, and the series may have further members that aren't given here. A pair of members is compared in the methods that have both. The methods disagree on it if two put it in opposite orders, each by more than any stated margin, and it's otherwise too close to tell if one is within that margin. Signs are counted likewise. A percentage is null where the mean size is within the margin. Agreement between methods doesn't show that they're right.", "quantities": [{"quantity": "Si 2p3/2 binding energy from the Fermi level, in eV", "methods_and_checks": ["Plane-wave PAW DFT in VASP 6.6.1, as the difference of total energies with and without a core hole, corrected on a surface for the hole's periodic images. Each functional takes the same structure, which r²SCAN+rVV10 in our DFT code relaxed, mostly from a learned potential's proposal. Each element's binding energies are tied to one measured line, so the functionals' agreement on their size shows little, and it's their changes between members that test them. The runs have a frozen core, and on our test molecules r²SCAN's 2p shifts of Al, Si, P and S were on average 6 to 7% larger than all-electron PySCF's, by up to 0.6 eV, and some metals' were off by as large a share or more. A small shift whose initial- and final-state parts nearly cancel can be off by a larger one. A member with unlike atoms of an element gives the sort that its note names. Unless the quantity names an element, that atom can be of another element from one member to the next, as the one that binds comes first. Outside metals each face has its own zero, its vacuum level, so a change of binding energy between faces includes that of their potentials, and spectra wouldn't show it as it stands. Members can differ in their site and coverage, and their own records have the known errors."], "members": [{"member": "SiMe3Cl", "note": "2p3/2 of Si in C2H6Si, bonded to 2 C, and to 2 Ru of the surface; its sort is unchecked against measurements", "r²SCAN": 99.08, "RPBE": 99.17, "PBEsol": 99.24}, {"member": "SiMe2Cl2", "note": "2p3/2 of Si in C2H6Si, bonded to 2 C, and to 2 Ru of the surface; its sort is unchecked against measurements", "r²SCAN": 99.15, "RPBE": 99.24, "PBEsol": 99.32}, {"member": "SiMeCl3", "note": "2p3/2 of Si in CH3Si, bonded to C, and to 2 Ru and Al of the surface; its sort is unchecked against measurements", "r²SCAN": 99.4, "RPBE": 99.47, "PBEsol": 99.6}, {"member": "SiCl4", "note": "2p3/2 of Si in Cl2Si, bonded to 2 Cl, and to Ru of the surface; its sort is unchecked against measurements", "r²SCAN": 100.69, "RPBE": 100.67, "PBEsol": 100.77}], "agreement": {"margin": 0.1, "all methods": {"on_each_member's_sign": {"agree": 4, "disagree": 0}, "on_each_pair's_order": {"agree": 5, "disagree": 0, "too_close_to_tell": 1}}, "RPBE against r²SCAN": {"on_each_member's_sign": {"agree": 4, "disagree": 0}, "on_each_pair's_order": {"agree": 5, "disagree": 0, "too_close_to_tell": 1}, "mean_difference": 0.0575, "mean_absolute_difference_as_percent_of_the_mean_size": 0.1, "mean_absolute_difference_in_changes_between_members_as_percent_of_their_mean_size": 6.9}, "PBEsol against r²SCAN": {"on_each_member's_sign": {"agree": 4, "disagree": 0}, "on_each_pair's_order": {"agree": 5, "disagree": 0, "too_close_to_tell": 1}, "mean_difference": 0.152, "mean_absolute_difference_as_percent_of_the_mean_size": 0.2, "mean_absolute_difference_in_changes_between_members_as_percent_of_their_mean_size": 7.3}}}, {"quantity": "shift of the named atom's line from the free molecule's, in eV", "methods_and_checks": ["Plane-wave PAW DFT in VASP 6.6.1, as the difference of total energies with and without a core hole, corrected on a surface for the hole's periodic images. Each functional takes the same structure, which r²SCAN+rVV10 in our DFT code relaxed, mostly from a learned potential's proposal. Each element's binding energies are tied to one measured line, so the functionals' agreement on their size shows little, and it's their changes between members that test them. The runs have a frozen core, and on our test molecules r²SCAN's 2p shifts of Al, Si, P and S were on average 6 to 7% larger than all-electron PySCF's, by up to 0.6 eV, and some metals' were off by as large a share or more. A small shift whose initial- and final-state parts nearly cancel can be off by a larger one. A member with unlike atoms of an element gives the sort that its note names. Unless the quantity names an element, that atom can be of another element from one member to the next, as the one that binds comes first. Outside metals each face has its own zero, its vacuum level, so a change of binding energy between faces includes that of their potentials, and spectra wouldn't show it as it stands. Members can differ in their site and coverage, and their own records have the known errors."], "members": [{"member": "SiMe3Cl", "note": "2p3/2 of Si in C2H6Si, bonded to 2 C, and to 2 Ru of the surface; counted from free SiMe3Cl's Si bonded to 3 C and Cl; its sort is unchecked against measurements", "r²SCAN": -3.09, "RPBE": -3.06, "PBEsol": -2.85}, {"member": "SiMe2Cl2", "note": "2p3/2 of Si in C2H6Si, bonded to 2 C, and to 2 Ru of the surface; counted from free SiMe2Cl2's Si bonded to 2 C and 2 Cl; its sort is unchecked against measurements", "r²SCAN": -4.17, "RPBE": -4.07, "PBEsol": -3.87}, {"member": "SiMeCl3", "note": "2p3/2 of Si in CH3Si, bonded to C, and to 2 Ru and Al of the surface; counted from free SiMeCl3's Si bonded to C and 3 Cl; its sort is unchecked against measurements", "r²SCAN": -5.01, "RPBE": -4.87, "PBEsol": -4.61}, {"member": "SiCl4", "note": "2p3/2 of Si in Cl2Si, bonded to 2 Cl, and to Ru of the surface; counted from free SiCl4's Si bonded to 4 Cl; its sort is unchecked against measurements", "r²SCAN": -4.77, "RPBE": -4.66, "PBEsol": -4.42}], "agreement": {"margin": 0.1, "all methods": {"on_each_member's_sign": {"agree": 4, "disagree": 0}, "on_each_pair's_order": {"agree": 6, "disagree": 0}}, "RPBE against r²SCAN": {"on_each_member's_sign": {"agree": 4, "disagree": 0}, "on_each_pair's_order": {"agree": 6, "disagree": 0}, "mean_difference": 0.095, "mean_absolute_difference_as_percent_of_the_mean_size": 2.2, "mean_absolute_difference_in_changes_between_members_as_percent_of_their_mean_size": 5.3}, "PBEsol against r²SCAN": {"on_each_member's_sign": {"agree": 4, "disagree": 0}, "on_each_pair's_order": {"agree": 6, "disagree": 0}, "mean_difference": 0.322, "mean_absolute_difference_as_percent_of_the_mean_size": 7.6, "mean_absolute_difference_in_changes_between_members_as_percent_of_their_mean_size": 8.3}}}, {"quantity": "Cl 2p3/2 binding energy from the Fermi level, in eV", "methods_and_checks": ["Plane-wave PAW DFT in VASP 6.6.1, as the difference of total energies with and without a core hole, corrected on a surface for the hole's periodic images. Each functional takes the same structure, which r²SCAN+rVV10 in our DFT code relaxed, mostly from a learned potential's proposal. Each element's binding energies are tied to one measured line, so the functionals' agreement on their size shows little, and it's their changes between members that test them. The runs have a frozen core, and on our test molecules r²SCAN's 2p shifts of Al, Si, P and S were on average 6 to 7% larger than all-electron PySCF's, by up to 0.6 eV, and some metals' were off by as large a share or more. A small shift whose initial- and final-state parts nearly cancel can be off by a larger one. A member with unlike atoms of an element gives the sort that its note names. Unless the quantity names an element, that atom can be of another element from one member to the next, as the one that binds comes first. Outside metals each face has its own zero, its vacuum level, so a change of binding energy between faces includes that of their potentials, and spectra wouldn't show it as it stands. Members can differ in their site and coverage, and their own records have the known errors."], "members": [{"member": "SiMe3Cl", "note": "2p3/2 of Cl, bonded to 2 Ru and Al of the surface; its sort is unchecked against measurements", "r²SCAN": 198.84, "RPBE": 198.89, "PBEsol": 198.95}, {"member": "SiMe2Cl2", "note": "2p3/2 of Cl, bonded to Al and 2 Ru of the surface; its sort is unchecked against measurements", "r²SCAN": 198.83, "RPBE": 198.89, "PBEsol": 198.95}, {"member": "SiMeCl3", "note": "2p3/2 of Cl, bonded to Al and 2 Ru of the surface; its sort is unchecked against measurements", "r²SCAN": 198.89, "RPBE": 198.93, "PBEsol": 199.0}, {"member": "SiCl4", "note": "2p3/2 of Cl, bonded to Al and 2 Ru of the surface; its sort is unchecked against measurements", "r²SCAN": 198.87, "RPBE": 198.91, "PBEsol": 198.97}], "agreement": {"margin": 0.1, "all methods": {"on_each_member's_sign": {"agree": 4, "disagree": 0}, "on_each_pair's_order": {"agree": 0, "disagree": 0, "too_close_to_tell": 6}}, "RPBE against r²SCAN": {"on_each_member's_sign": {"agree": 4, "disagree": 0}, "on_each_pair's_order": {"agree": 0, "disagree": 0, "too_close_to_tell": 6}, "mean_difference": 0.0475, "mean_absolute_difference_as_percent_of_the_mean_size": 0.0, "mean_absolute_difference_in_changes_between_members_as_percent_of_their_mean_size": null}, "PBEsol against r²SCAN": {"on_each_member's_sign": {"agree": 4, "disagree": 0}, "on_each_pair's_order": {"agree": 0, "disagree": 0, "too_close_to_tell": 6}, "mean_difference": 0.11, "mean_absolute_difference_as_percent_of_the_mean_size": 0.1, "mean_absolute_difference_in_changes_between_members_as_percent_of_their_mean_size": null}}}, {"quantity": "C 1s binding energy from the Fermi level, in eV", "methods_and_checks": ["Plane-wave PAW DFT in VASP 6.6.1, as the difference of total energies with and without a core hole, corrected on a surface for the hole's periodic images. Each functional takes the same structure, which r²SCAN+rVV10 in our DFT code relaxed, mostly from a learned potential's proposal. Each element's binding energies are tied to one measured line, so the functionals' agreement on their size shows little, and it's their changes between members that test them. The runs have a frozen core, and on our test molecules r²SCAN's 2p shifts of Al, Si, P and S were on average 6 to 7% larger than all-electron PySCF's, by up to 0.6 eV, and some metals' were off by as large a share or more. A small shift whose initial- and final-state parts nearly cancel can be off by a larger one. A member with unlike atoms of an element gives the sort that its note names. Unless the quantity names an element, that atom can be of another element from one member to the next, as the one that binds comes first. Outside metals each face has its own zero, its vacuum level, so a change of binding energy between faces includes that of their potentials, and spectra wouldn't show it as it stands. Members can differ in their site and coverage, and their own records have the known errors."], "members": [{"member": "SiMe3Cl", "note": "1s of C in CH3, bonded to 3 H, and to 2 Ru of the surface; its sort is unchecked against measurements", "r²SCAN": 283.82, "RPBE": 283.9, "PBEsol": 283.97}, {"member": "SiMe2Cl2", "note": "1s of C in C2H6Si, bonded to 3 H and Si; its sort is unchecked against measurements", "r²SCAN": 283.44, "RPBE": 283.51, "PBEsol": 283.51}, {"member": "SiMeCl3", "note": "1s of C in CH3Si, bonded to 3 H and Si; its sort is unchecked against measurements", "r²SCAN": 284.29, "RPBE": 284.34, "PBEsol": 284.36}], "agreement": {"margin": 0.1, "all methods": {"on_each_member's_sign": {"agree": 3, "disagree": 0}, "on_each_pair's_order": {"agree": 3, "disagree": 0}}, "RPBE against r²SCAN": {"on_each_member's_sign": {"agree": 3, "disagree": 0}, "on_each_pair's_order": {"agree": 3, "disagree": 0}, "mean_difference": 0.0667, "mean_absolute_difference_as_percent_of_the_mean_size": 0.0, "mean_absolute_difference_in_changes_between_members_as_percent_of_their_mean_size": 3.5}, "PBEsol against r²SCAN": {"on_each_member's_sign": {"agree": 3, "disagree": 0}, "on_each_pair's_order": {"agree": 3, "disagree": 0}, "mean_difference": 0.0967, "mean_absolute_difference_as_percent_of_the_mean_size": 0.0, "mean_absolute_difference_in_changes_between_members_as_percent_of_their_mean_size": 9.4}}}, {"quantity": "shift from the substrate's own line, of a surface atom that the species has changed, in eV", "methods_and_checks": ["Plane-wave PAW DFT in VASP 6.6.1, as the difference of total energies with and without a core hole, corrected on a surface for the hole's periodic images. Each functional takes the same structure, which r²SCAN+rVV10 in our DFT code relaxed, mostly from a learned potential's proposal. Each element's binding energies are tied to one measured line, so the functionals' agreement on their size shows little, and it's their changes between members that test them. The runs have a frozen core, and on our test molecules r²SCAN's 2p shifts of Al, Si, P and S were on average 6 to 7% larger than all-electron PySCF's, by up to 0.6 eV, and some metals' were off by as large a share or more. A small shift whose initial- and final-state parts nearly cancel can be off by a larger one. A member with unlike atoms of an element gives the sort that its note names. Unless the quantity names an element, that atom can be of another element from one member to the next, as the one that binds comes first. Outside metals each face has its own zero, its vacuum level, so a change of binding energy between faces includes that of their potentials, and spectra wouldn't show it as it stands. Members can differ in their site and coverage, and their own records have the known errors."], "members": [{"member": "SiMe3Cl", "note": "3d5/2 of surface Ru bonded to 6 Al and 4 Ru, and to C and Si of the species; its sort is unchecked against measurements", "r²SCAN": 0.46, "RPBE": 0.43, "PBEsol": 0.41}, {"member": "SiMe2Cl2", "note": "3d5/2 of surface Ru bonded to 6 Al and 4 Ru, and to Si and Cl of the species; its sort is unchecked against measurements", "r²SCAN": 0.28, "RPBE": 0.27, "PBEsol": 0.27}, {"member": "SiMeCl3", "note": "3d5/2 of surface Ru bonded to 6 Al and 4 Ru, and to Si and Cl of the species; its sort is unchecked against measurements", "r²SCAN": 0.45, "RPBE": 0.42, "PBEsol": 0.41}, {"member": "SiCl4", "note": "3d5/2 of surface Ru bonded to 6 Al and 4 Ru, and to Si of the species; its sort is unchecked against measurements", "r²SCAN": 0.39, "RPBE": 0.35, "PBEsol": 0.32}], "agreement": {"margin": 0.1, "all methods": {"on_each_member's_sign": {"agree": 4, "disagree": 0}, "on_each_pair's_order": {"agree": 2, "disagree": 0, "too_close_to_tell": 4}}, "RPBE against r²SCAN": {"on_each_member's_sign": {"agree": 4, "disagree": 0}, "on_each_pair's_order": {"agree": 2, "disagree": 0, "too_close_to_tell": 4}, "mean_difference": -0.0275, "mean_absolute_difference_as_percent_of_the_mean_size": 7.0, "mean_absolute_difference_in_changes_between_members_as_percent_of_their_mean_size": null}, "PBEsol against r²SCAN": {"on_each_member's_sign": {"agree": 4, "disagree": 0}, "on_each_pair's_order": {"agree": 2, "disagree": 0, "too_close_to_tell": 4}, "mean_difference": -0.0425, "mean_absolute_difference_as_percent_of_the_mean_size": 10.8, "mean_absolute_difference_in_changes_between_members_as_percent_of_their_mean_size": null}}}]}